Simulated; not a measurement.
{"formula": "Rb2NiAuO4", "space_group": "Cm", "property": "magnetic ground state among collinear orders", "method": {"name": "r²SCAN+U (U = 2.4 eV on Ni)", "program": "dft", "known_error": "On oxides and halides with a U in our tests, it told rightly whether a magnet has a net moment or is an antiferromagnet in 158 of 184, missed measured ordered moments by 0.3 μB on average, and gave an order to 10 of 11 that really have none. Its competing phases and elements may have used any of our builds. Put on one zero, their energies agreed within 0.13 meV per atom in nine of ten, but about one magnetic run in fifty ended in another state."}, "notes": ["The moments are spins alone, and a site's is that within a sphere whose radius is about 0.4 of its atom's shortest bond.", "A label such as O3 counts that element's sites, in the structure's order.", "The values with spin–orbit coupling rest on a further run, with no atom moved and the spins started along c. All the others leave it out.", "The crystal's structure is within 0.1 Å of space group Amm2.", "In our tests on oxides, the gap in r²SCAN with a U missed measured ones by 0.5 eV on average, and was about as often too wide as too narrow.", "With a U, an order of the d orbitals can distort a crystal far more than it really does."], "caution": "Some of these results are doubtful; see the notes after them.", "values": {"magnetic_order": "antiferromagnetic", "kind_of_order_is_decided_in_this_method": true, "net_moment_μB_per_formula_unit": 0.0, "site_moments_μB": {"Ni": [0.84, -0.84], "O3": [0.08, -0.08], "O4": [0.04, -0.04], "O1": [0.04, -0.04], "O2": [0.08, -0.08]}, "with_spin_orbit": {"sizes_of_spin_moments_μB": {"Ni": 0.83}}, "without_it_on_the_same_k_points": {"sizes_of_spin_moments_μB": {"Ni": 0.84}}, "list_of_orders": [{"order": "the ground state's order (spins opposed in all of the Ni–Ni pairs at 4.75 Å, all at 5.75 Å and half at 6.50 Å)", "energy_meV_per_magnetic_atom": -2.4}, {"order": "spins opposed in none of the Ni–Ni pairs at 4.75 Å, all at 5.75 Å and all at 6.50 Å", "energy_meV_per_magnetic_atom": -2.4}, {"order": "spins opposed in none of the Ni–Ni pairs at 4.75 Å, all at 5.75 Å and none at 6.50 Å", "energy_meV_per_magnetic_atom": -2.3}, {"order": "spins opposed in all of the Ni–Ni pairs at 4.75 Å, none at 5.75 Å and half at 6.50 Å", "energy_meV_per_magnetic_atom": -0.1}, {"order": "parallel spins", "energy_meV_per_magnetic_atom": 0}]}, "structure": {"cell": {"a": 12.098, "b": 4.752, "c": 5.748, "beta": 90.17}, "sites": [["Rb", "2a", 0, 0, 0], ["Rb", "2a", 0.3933, 0, 0.5002], ["Ni", "2a", 0.6966, 0, 0.5052], ["Au", "2a", 0.7009, 0, 0.0054], ["O", "2a", 0.592, 0, 0.7428], ["O", "2a", 0.5967, 0, 0.2737], ["O", "2a", 0.8003, 0, 0.7287], ["O", "2a", 0.8053, 0, 0.2762]], "relaxed_in": "r²SCAN+U (U = 2.4 eV on Ni)", "starting_structure": "a calculated one from the Open Quantum Materials Database"}, "ground_state": {"method": "r²SCAN+U", "program": "dft", "energy_above_hull_meV_per_atom": 7}, "notes_on_the_results": {"notes": ["By their coarse meshes of k-points, the list's energies can be several meV off.", "The crystal's relaxation began in space group Amm2 with 8 atoms in the primitive cell, and didn't keep that symmetry.", "Spins are opposed in all of the Ni–Ni pairs at 4.75 Å and in all at 5.75 Å. The spins form alternating (1 1 −1) layers, 3.5 Å apart.", "This is the lowest state found from 11 collinear starts. The list's distances and energies, per Ni, are from rougher runs with fewer k-points, on the structure relaxed from parallel spins. With the two compared states relaxed and with the full k-points, this state lies 2.4 meV per Ni below parallel spins. The list leaves out further states, from 0.0 up.", "The electrons with a U may settle in several states, and this is the lowest that a search found in this cell. The orbitals with a U have less symmetry than the starting structure, and the atoms were free to follow. A run that starts from free atoms' orbitals, with high parallel spins, ends instead in another insulating state. That lies 11 meV per atom above the lowest state that a search of the orbitals finds, with both on a starting guess that a learned potential had relaxed and DFT hadn't."]}}